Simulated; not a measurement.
{"what": "The passage of one Au atom through monolayer 1H-TaS₂ with O in place of one S of the upper face.", "series": ["Metals through monolayer 1H-TaS₂ with O in place of one S of the upper face (the metal changes)", "Au through openings in monolayer 1H-TaS₂ (the opening changes)", "Au through sheets with O in place of one chalcogen of the upper face (the sheet changes)"], "method": "Plane-wave PAW DFT in our DFT code, with a smooth cutoff about 540 eV, Gaussian smearing of 0.1 eV, a dipole correction and a search for lower electronic states at each minimum and top. Structures, and every value that names no other method, are from rev-vdW-DF2 on a shifted 2×2 k-mesh, at its own lattice constant. The values of r²SCAN+rVV10, RPBE are single points at those structures, and not their own minima or saddles. RPBE has no dispersion. In our tests r²SCAN+rVV10 made cells of this sheet magnetic with no guest, which is probably false and makes that method's values noisy. Each value under energies includes the change that rev-vdW-DF2 gave on a shifted 4×4 k-mesh. The periodic cell is neutral, with one guest, and the sheet free-standing, with no substrate, metal film or field. Energies are static, with no zero-point or thermal terms, and with collinear spin and no spin–orbit coupling.", "search": "The learned potential PET-MAD-S 1.6 proposed the structures: it dropped the atom on up to ten spots of each face (or of one, where they're alike) and put it at 16 random places in the sheet, all within 2.5 Å of the defect's middle, and relaxed 14 ways through, of which 2 had their minima relaxed in DFT. The minima and tops given here were then relaxed in rev-vdW-DF2, with every atom free and the cell fixed, the tops by a climbing elastic band. The atom was also dropped into the widest channel in rev-vdW-DF2 itself. The path is the lowest over all those hops, which may be joined through copies by symmetry. Hops that looked far lower than the highest weren't climbed. No path was tried on which the atom stays behind in place of one of the sheet's, so a lower route may exist. The landings and the path were chosen on the coarser k-mesh. In choosing the deepest minimum, two more within 0.15 eV of the lowest were also compared on the finer one.", "lab_check": "The barriers are unchecked, as we found no measured one for a metal's passage through a known opening. Against related measurements, mostly on supported sheets or bulk crystals, r²SCAN+rVV10 missed two of our marks. Taking a top under the free atom's energy plus 0.3 eV as passable, it gave 4 of 5 reported outcomes (3 of them inferred with DFT's help), but not the only one that was blocked, Au at bilayer silica. For K on graphene it gave a binding 46% (0.46 eV) stronger, and a height just over 7% lower, than those on graphite, against marks of 25% and 7%. It met our marks on 6 bond lengths in graphene's holes (1.2% off on average; 4 are EXAFS fits of N-doped carbon powders) and on adatoms' sites and magnetism (5 of 6 right, but not Co's site).", "known_errors": "The search can miss a lower path or minimum. A second one, with other random starts and twice the effort, moved 5 of 58 random cases' barriers by over 0.1 eV: one down by 0.4 eV (53%), and four up by 8 to 14%. Another learned potential led DFT to a barrier over 0.1 eV lower in 2 of 27 (by 4 to 5%), and to such a deeper minimum in 1 of 28 (by 7% of its binding). Cells about twice as large moved 10 barriers by 0.05 eV on average (1.5% of their mean, but 45% of the smallest), and their binding energies by up to 7%, though the cases that depend most on the k-mesh weren't among them. In 4 cases VASP, on the same structures, differed by up to 0.02 eV in the barrier (at most 8%) and up to 0.13 eV in the binding energy (29% of that one).", "definitions": "A minimum counts if the guest has pulled none of the sheet's atoms from its place and lies within 3.3 Å of the defect's axis, or else only where no other was found. A landing is the lowest such one that an atom dropped from that side relaxed into, which can lie within the sheet, or at which the proposed paths stopped at over 2.1 Å from the middle on that side, if the way from there has the same top. A barrier is the path's top over that landing, so it leaves out the energy to get away again afterwards. The binding energy is the free atom's and the empty sheet's, less that of the deepest minimum that counts, which needn't lie on the path. A height is over the sheet's middle plane, as that lies about the atom. The solid metal is fcc Au.", "empty_sheet": {"cell": "Ta16O1S31", "unstrained_lattice_constant_A": 3.325, "faces_are_alike": false, "widest_straight_channel_radius_to_the_nuclei_A": 1.86, "cell_moment_muB": {"rev-vdW-DF2": 0.0, "r²SCAN+rVV10": 0.16, "RPBE": 0.0}, "work_function_of_the_upper_face_eV": 6.12, "about": "This is the lowest form that was found from starts near the plain cut. One whose atoms have hopped to other sites could be lower.", "largest_move_as_the_opening_relaxed_A": 0.2}, "free_atom_moment_muB": {"rev-vdW-DF2": 1.0, "r²SCAN+rVV10": 1.0, "RPBE": 1.0}, "energies": {"barrier_from_above_eV": {"rev-vdW-DF2": 2.85, "r²SCAN+rVV10": 2.81, "RPBE": 2.89}, "barrier_from_below_eV": {"rev-vdW-DF2": 2.94, "r²SCAN+rVV10": 2.99, "RPBE": 2.97}, "binding_energy_eV": {"rev-vdW-DF2": 1.78, "r²SCAN+rVV10": 1.87, "RPBE": 1.0}, "top_over_the_free_atom_eV": {"rev-vdW-DF2": 1.16, "r²SCAN+rVV10": 1.12, "RPBE": 1.97}, "deepest_minimum_over_the_solid_metal_eV": {"rev-vdW-DF2": 1.59}, "top_over_the_solid_metal_eV": {"rev-vdW-DF2": 4.53}, "deepest_minimum_over_an_adatom_on_the_perfect_sheet_eV": {"rev-vdW-DF2": -0.01, "r²SCAN+rVV10": -0.16, "RPBE": -0.07}, "top_over_an_adatom_on_the_perfect_sheet_eV": {"rev-vdW-DF2": 2.93, "r²SCAN+rVV10": 2.83, "RPBE": 2.9}}, "agreement": {"barrier_from_above": "The 3 functionals span 0.08 eV (3% of rev-vdW-DF2's value), and agree on the sign.", "binding_energy": "The 3 functionals span 0.87 eV (49% of rev-vdW-DF2's value), and agree on the sign.", "top_over_the_free_atom": "The 3 functionals span 0.85 eV (73% of rev-vdW-DF2's value), and agree on the sign."}, "rates": {"about": "log₁₀ of the passages a second of an atom at the upper landing, by Arrhenius's law with an assumed, and not calculated, attempt frequency of 10¹³ per second. It leaves out getting away on the far side, and the atom's leaving by easier ways.", "at_100_C": {"rev-vdW-DF2": -25.5, "r²SCAN+rVV10": -25.0, "RPBE": -26.0, "spread_in_decades": 1.1}, "at_400_C": {"rev-vdW-DF2": -8.3, "r²SCAN+rVV10": -8.0, "RPBE": -8.6, "spread_in_decades": 0.6}}, "landing_from_above": {"height_A": 2.99, "nearest_neighbours_A": {"S": [2.4, 2.4], "Ta": [3.01]}, "guest_hirshfeld_moment_muB": 0.0, "guest_bader_charge_e": 0.21, "largest_move_of_a_sheet_atom_A": 0.16, "cell_moment_muB": {"rev-vdW-DF2": 0.0, "r²SCAN+rVV10": 1.23, "RPBE": 0.0}, "work_function_of_the_upper_face_eV": 5.69}, "landing_from_below": {"height_A": -2.96, "nearest_neighbours_A": {"S": [2.46, 2.5, 2.5], "Ta": [2.96]}, "guest_hirshfeld_moment_muB": 0.0, "guest_bader_charge_e": 0.22, "largest_move_of_a_sheet_atom_A": 0.18, "cell_moment_muB": {"rev-vdW-DF2": 0.0, "r²SCAN+rVV10": 0.73, "RPBE": 0.0}, "work_function_of_the_upper_face_eV": 6.07}, "top_of_the_path": {"height_A": -0.89, "nearest_neighbours_A": {"S": [2.35, 2.39], "Ta": [2.93, 2.95, 3.05]}, "guest_hirshfeld_moment_muB": 0.0, "guest_bader_charge_e": -0.04, "sheet_bonds_opened": ["O–Ta from 2.07 to 5.08 Å", "S–Ta from 2.51 to 4.45 Å", "S–Ta from 2.47 to 3.96 Å", "S–Ta from 2.49 to 4.69 Å", "S–Ta from 2.46 to 3.95 Å"], "sheet_bonds_made": ["S–Ta from 5.41 to 2.70 Å", "S–Ta from 4.21 to 2.48 Å"], "largest_move_of_a_sheet_atom_A": 2.76, "cell_moment_muB": {"rev-vdW-DF2": 0.0, "r²SCAN+rVV10": 0.56, "RPBE": 0.0}, "work_function_of_the_upper_face_eV": 5.74, "energy_of_bending_the_sheet_alone_eV": 5.12}, "path": {"about": "From above to below, in rev-vdW-DF2, without the finer mesh. Energies count from the landing from above, and the images' include the smearing's entropy.", "steps": [{"minimum_eV": 0.0, "height_A": 2.99, "nearest_neighbours_A": {"S": [2.4, 2.4], "Ta": [3.01]}}, {"hop": "not climbed, as it looked far lower than the highest"}, {"minimum_eV": 0.01, "height_A": 2.97, "nearest_neighbours_A": {"S": [2.41, 2.41], "Ta": [2.98]}}, {"hop": "not climbed, as it looked far lower than the highest"}, {"minimum_eV": 0.95, "height_A": 2.01, "nearest_neighbours_A": {"O": [2.06], "S": [2.35], "Ta": [2.67, 2.95]}}, {"hop": "climbed", "top_eV": 2.87, "images_height_A": [2.01, 1.54, 0.86, 0.09, -0.89, -1.57, -1.79, -2.1, -2.41], "images_eV": [0.93, 1.33, 2.27, 2.74, 2.89, 2.41, 2.21, 1.51, -0.06], "images_cell_moment_muB": [0, 0, 0, 0, 0, 0, 0, 0, 0]}, {"minimum_eV": -0.05, "height_A": -2.41, "nearest_neighbours_A": {"S": [2.26, 2.44], "Ta": [2.75]}}, {"hop": "not climbed, as it looked far lower than the highest"}, {"minimum_eV": -0.07, "height_A": -2.96, "nearest_neighbours_A": {"S": [2.46, 2.5, 2.5], "Ta": [2.96]}}], "crosses_this_far_from_the_axis_A": 1.7, "higher_paths_tops_eV": [3.24]}, "structures": {"about": "Cartesian positions in Å, from rev-vdW-DF2, of the guest and of 24 of the sheet's atoms about its way.", "cell": [[13.302, 0.0, 0.0], [-6.651, 11.52, 0.0], [0.0, 0.0, 17.0]], "empty": ["Ta -1.56 0.92 -0.04", "O 0.02 -0.03 0.97", "S 0.00 0.00 -1.77", "Ta -3.33 3.86 0.03", "S -1.64 2.83 1.54", "S -1.69 2.88 -1.56", "Ta -0.03 -1.82 -0.04", "S 1.62 -2.82 1.55", "S 1.64 -2.88 -1.55", "Ta 1.55 0.95 -0.03", "S 3.25 0.01 1.54", "S 3.32 0.02 -1.54", "Ta 0.03 3.80 -0.02", "S 1.65 2.83 1.56", "S 1.69 2.87 -1.58", "S 0.00 5.75 1.53", "Ta 3.33 -1.94 -0.01", "Ta 5.00 0.95 0.03", "Ta 3.31 3.86 0.02", "S -3.26 0.00 1.53", "S -3.33 0.02 -1.54", "Ta -3.29 -1.94 -0.02", "S -1.62 -2.84 1.56", "S -1.64 -2.90 -1.58"], "landing_from_above": ["Au -1.83 1.06 2.99", "Ta -1.58 0.91 -0.01", "O 0.08 -0.04 0.96", "S -0.02 0.01 -1.74", "Ta -3.38 3.85 0.04", "S -1.61 2.97 1.55", "S -1.68 2.87 -1.49", "Ta -0.06 -1.83 -0.04", "S 1.63 -2.82 1.53", "S 1.64 -2.88 -1.55", "Ta 1.56 0.96 -0.05", "S 3.26 0.00 1.53", "S 3.31 0.02 -1.55", "Ta 0.08 3.83 -0.02", "S 1.66 2.83 1.58", "S 1.70 2.87 -1.60", "S 0.01 5.77 1.54", "Ta 3.35 -1.93 -0.01", "Ta 5.01 0.96 0.02", "Ta 3.30 3.86 0.01", "S -3.38 -0.09 1.56", "S -3.33 0.02 -1.49", "Ta -3.27 -1.98 -0.02", "S -1.62 -2.86 1.58", "S -1.63 -2.90 -1.60"], "landing_from_below": ["Au 1.71 0.98 -3.05", "Ta -1.57 0.97 -0.04", "O -0.01 -0.01 0.90", "S -0.15 -0.08 -1.83", "Ta -3.30 3.87 0.03", "S -1.65 2.82 1.57", "S -1.71 2.88 -1.60", "Ta 0.06 -1.84 -0.05", "S 1.62 -2.84 1.58", "S 1.64 -2.92 -1.60", "Ta 1.57 0.91 -0.09", "S 3.25 0.01 1.47", "S 3.44 -0.04 -1.57", "Ta -0.06 3.81 -0.03", "S 1.63 2.81 1.48", "S 1.69 3.00 -1.57", "S 0.00 5.74 1.54", "Ta 3.27 -1.97 -0.03", "Ta 5.03 1.00 0.03", "Ta 3.38 3.85 0.03", "S -3.25 0.02 1.55", "S -3.34 0.02 -1.52", "Ta -3.32 -1.92 0.01", "S -1.61 -2.82 1.55", "S -1.65 -2.90 -1.53"], "top_of_the_path": ["Au 0.86 1.57 -1.13", "Ta -1.74 0.87 0.02", "O -0.37 -0.17 1.04", "S -0.49 -0.22 -1.83", "Ta -3.40 3.94 0.21", "S -1.75 2.80 1.77", "S -1.78 2.91 -1.43", "Ta -0.18 -1.80 0.11", "S 1.70 -2.66 1.42", "S 1.39 -2.95 -1.63", "Ta 3.80 0.93 -1.64", "S 3.22 0.13 0.55", "S 3.29 -0.89 -2.85", "Ta -0.29 3.89 0.28", "S 1.63 2.84 1.07", "S 2.53 2.83 -2.28", "S -0.08 5.83 1.72", "Ta 3.31 -2.09 -0.50", "Ta 5.35 1.25 0.78", "Ta 3.47 3.98 -0.07", "S -3.36 0.01 1.69", "S -3.55 0.04 -1.44", "Ta -3.49 -1.90 0.11", "S -1.75 -2.86 1.66", "S -1.80 -2.91 -1.43"]}, "run_times": ["relaxation with rev-vdW-DF2 in our DFT code (3 atoms): 9 s on 8 vCPUs (AMD EPYC).", "starting structures, relaxed by the learned potential PET-MAD-S 1.6 (48 atoms): 43 s on 4 vCPUs (AMD EPYC).", "rev-vdW-DF2 relaxations in our DFT code, with searches for lower electronic states, 20 runs (48 to 49 atoms): 152 to 424 s each on 16 vCPUs (AMD EPYC, Intel Xeon).", "a search for resting places and paths, by the learned potential PET-MAD-S 1.6 (49 atoms): 1,197 s on 8 vCPUs (AMD EPYC).", "rev-vdW-DF2 climbing elastic band in our DFT code, with a search for lower electronic states at its top, 2 runs (49 atoms): 930 to 1,286 s each on 16 vCPUs (AMD EPYC).", "single points in our DFT code, with searches for lower electronic states, by rev-vdW-DF2, r²SCAN+rVV10, RPBE, 7 runs (1 to 49 atoms): 61 to 3,954 s each on 16 vCPUs (AMD EPYC, AMD EPYC 9755, Intel Xeon, Intel Xeon 6975P-C).", "single points in our DFT code, with searches for lower electronic states, by rev-vdW-DF2 (48 atoms): 121 s on 16 vCPUs (AMD EPYC).", "rev-vdW-DF2 relaxation of the solid metal in our DFT code (1 atoms): 13 s on 8 vCPUs (AMD EPYC)."]}